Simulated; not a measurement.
{"property": "adsorption energy", "adsorbate": "butanal", "adsorbate_name": "butanal", "adsorbate_formula": "C4H8O", "surface": "Ru(0001), with a quarter layer of O in hcp hollows (2×2)", "series": ["Adsorption of aldehydes and ketones on Ru(0001), with a quarter layer of O in hcp hollows (2×2), changing the groups on the carbonyl", "Adsorption of butanal on metals with adsorbed O, changing the metal, with its usual cover of O", "Adsorption of butanal on the metals, nitrides and oxides that meet in selective deposition, changing the surface", "Adsorption of butanal on Ru(0001), changing how the surface is ended"], "definition": "The energy of the slab with one adsorbate, less those of the relaxed clean slab and the free adsorbate, so that a negative one means binding. It has no zero-point, thermal or spin–orbit term.", "method": "Plane-wave PAW DFT, with a dipole correction and Gaussian smearing of 0.2 eV, extrapolated to none. r²SCAN+rVV10 relaxed the slabs at a cutoff of 570 eV with a shifted 2×2 mesh, and their energies are single points with a shifted 3×3 mesh. rev-vdW-DF2 and vdW-DF2 each relaxed the lowest structure and its references again, with no search of its own (so a looser form may be lower in it) and with the slab scaled to its own lattice, at 510 eV (570 for vdW-DF2). The free adsorbate is in a box, at Γ with 0.01 eV of smearing, relaxed from a conformer that the learned potential OrbMol chose. The DFT code's cutoffs are the middle of a smooth edge, and its single points have its search for lower electronic states. The slab's runs have no spin.", "slab": "The slab was cut from the bulk crystal, with 4 atomic layers. The lowest 2 are held at the bulk's places. Its cell has 64 Ru and 4 O, and one adsorbate on one side, which is 0.99 per nm².", "search": "The learned potential PET-MAD with D3 and another learned potential proposed poses from 240 starts and 48 further moves. DFT took a few steps in 10 trials, and went on to relax 4. The search was for the whole molecule, and didn't look for its reactions, whose products may lie much lower. Starts were put in contact, so a barrier may lie between the gas and a structure here.", "known_errors": "This sort of face wasn't checked against measurements. On others r²SCAN+rVV10 mostly bound small adsorbates too strongly, with mean errors of 23% for atoms, radicals and CO on bare metals, 31% for other molecules there and 41% on bare conducting compounds. Against the RPA on its own structures, on Cu, Ru, Mo and TiN, r²SCAN+rVV10 bound molecules more strongly by 0.42 eV on average (44%, in 38 cases), and atoms and radicals by 0.45 eV (12%, in 17). rev-vdW-DF2 did so by 21% and 13%. In 70 random cases, two searches that were at least as thorough as this one differed by over 0.05 eV in five (by up to 1.2 eV, or about 50%), and in a sixth only one of them found a minimum with the molecule whole. So a lower structure is missed in a few per cent or more. In 25 cases, 1.3 to 2 times the area moved the energy by 0.02 eV on average (1%), and 0.19 at most. On ten metallic faces two more held layers moved CO's and O's energies by 0.06 eV on average (2%), and by 0.13 at most.", "adsorption_energy_eV": {"r²SCAN+rVV10": -1.43, "rev-vdW-DF2": -1.17, "vdW-DF2": -0.37}, "agreement": "The 3 functionals agree on the sign. They span 1.06 eV, or 74% of r²SCAN+rVV10's value.", "log10_of_the_desorption_rate_per_s": {"about": "Only an estimate, which takes the binding energy for the barrier. Its prefactor of 1e16 per second is assumed, and could be off by two or three powers of ten. Each 0.1 eV of error in the energy is about another, and r²SCAN+rVV10 mostly binds too strongly, so the true rate is probably higher, and may lie outside the range. A reaction may come first.", "150 °C": {"r²SCAN+rVV10": -1, "range_over_the_functionals": [-1, 12]}, "300 °C": {"r²SCAN+rVV10": 3, "range_over_the_functionals": [3, 13]}}, "in_r²SCAN+rVV10": {"geometry": {"about": "A bond here is a distance within 0.4 Å of the sum of two covalent radii, or 0.3 Å with H.", "binding": "1 of its C is bonded to 1 Ru of the surface; its O is bonded to 2 Ru of the surface; 1 of its H is bonded to 1 Ru of the surface.", "bonds_to_the_surface": {"adsorbate C (which had bonds to 1 C, 1 H and 1 O) to surface Ru (which had 1 O among its neighbours)": {"ang": [2.14], "bond_index_ICOBI": [0.6]}, "adsorbate O (which had bonds to 1 C) to surface Ru (which had 1 O among its neighbours)": {"ang": [2.13, 2.14], "bond_index_ICOBI": [0.35, 0.33]}, "adsorbate H (which had bonds to 1 C) to surface Ru": {"ang": [1.93], "bond_index_ICOBI": [0.08]}}, "height_of_its_lowest_O_over_the_outermost_O_ang": 0.59, "its_most_changed_bonds_free_and_adsorbed_ang": {"C–O": [[1.204, 1.399]], "C–H": [[1.093, 1.139], [1.115, 1.101], [1.099, 1.093], [1.093, 1.089]], "C–C": [[1.499, 1.518], [1.518, 1.521], [1.522, 1.521]]}, "angles_free_and_adsorbed_deg": {"at its bonded C": [[114.9, 120.4, 124.7], [108.9, 109.1, 115.1]]}, "largest_move_in_the_slab_but_for_H_ang": {"O": 0.13}, "shortest_distance_to_its_periodic_images_ang": 5.51}, "parts_of_the_energy_eV": {"straining_the_slab": 0.16, "straining_the_adsorbate": 2.13, "between_its_periodic_images_without_the_slab": -0.01, "joining_the_two_in_those_shapes": -3.71}, "rVV10's_term_within_the_whole_eV": -0.6, "bader_charges_e": {"net_on_the_adsorbate's_atoms": -0.48, "at_its_closest_bonds_before_and_after": {"adsorbate C (which had bonds to 1 C, 1 H and 1 O)": [1.07, 0.41], "adsorbate O (which had bonds to 1 C)": [-1.17, -1.01], "surface Ru (which had 1 O among its neighbours)": [0.24, 0.34], "adsorbate H (which had bonds to 1 C)": [-0.01, -0.08]}}, "dipole_of_the_free_adsorbate_debye": 2.65, "work_function_clean_and_covered_eV": [5.29, 4.64], "d_band_centre_of_the_clean_site_from_the_fermi_level_eV": {"Ru": -1.81}, "other_relaxed_structures": [{"binding": "Its O is bonded to 1 Ru of the surface.", "closest_bonds": ["adsorbate O (which had bonds to 1 C) to surface Ru, 2.11 Å"], "energy_from_the_same_zero_eV": -1.37}], "structure": {"about": "In Å, from the slab's nearest atom, with z along the outward normal.", "cell_ang": [[10.788, 0.0, 0.0], [-5.394, 9.343, 0.0], [0.0, 0.0, 28.0]], "adsorbate": ["C -0.08 0.66 3.77", "C -0.10 -0.42 2.70", "C 0.57 -1.72 3.11", "C 0.64 -2.85 2.10", "O -0.59 -3.45 1.80", "H -0.56 1.57 3.42", "H 0.95 0.91 4.06", "H -0.61 0.32 4.66", "H -1.13 -0.60 2.38", "H 0.53 0.02 1.86", "H 0.04 -2.11 3.99", "H 1.60 -1.51 3.42", "H 1.34 -3.61 2.47"], "nearest_atoms_of_the_slab": ["Ru 0.00 0.00 0.00", "Ru -1.29 -2.41 0.08", "Ru 1.33 -2.37 0.13", "Ru -0.04 -4.60 0.08", "O -2.76 -1.53 1.20", "O 2.82 -1.50 1.22", "O 0.01 3.10 1.21", "Ru 2.72 0.09 0.05", "Ru -2.71 0.09 0.05", "O 0.01 -6.29 1.20", "Ru 1.43 2.29 0.06", "Ru 2.71 -4.68 -0.03", "Ru -2.72 -4.69 -0.04", "Ru -1.43 2.29 0.07", "Ru 4.14 -2.39 0.06"]}}, "as_the_other_functionals_relaxed_it": {"rev-vdW-DF2": {"lattice_longer_by_percent": 0.5, "bond_from_its_C_to_Ru_ang": 2.15}, "vdW-DF2": {"lattice_longer_by_percent": 3.6, "binding": "1 of its C is bonded to 1 Ru of the surface; its O is bonded to 2 Ru of the surface.", "bond_from_its_C_to_Ru_ang": 2.23}}, "orbital_levels_from_the_vacuum_eV": {"about": "An empty level within 1.2 eV of the vacuum is left out.", "r²SCAN+rVV10": {"free_adsorbate": {"highest_filled": -6.1, "lowest_empty": -1.57}}}, "runs_below": "They are those on the slab with its adsorbate, and any that ran out of memory. The references' had like inputs, and are left out with their warnings. The first steps were stopped after six on purpose, which the DFT code can call a failure.", "run_times": ["relaxations with a learned potential, and not DFT (81 atoms): 39 s on one shared H100.", "search for poses with the learned potential PET-MAD-S 1.6.0 and D3 (81 atoms): 1,327 s on 16 vCPUs (AMD EPYC).", "r²SCAN+rVV10 first steps from several poses in the DFT code, 3 runs (81 atoms): 517 to 1,091 s each on 8 vCPUs (AMD EPYC).", "r²SCAN+rVV10 relaxation, 4 runs (81 atoms): 100 to 128 s each on 8 vCPUs (AMD EPYC).", "r²SCAN+rVV10 single point, 4 runs (81 atoms): 436 to 1,119 s each on 8 vCPUs (AMD EPYC).", "rev-vdW-DF2 relaxation (81 atoms): 159 s on 8 vCPUs (AMD EPYC).", "rev-vdW-DF2 single point (81 atoms): 97 s on 8 vCPUs (AMD EPYC).", "vdW-DF2 relaxation (81 atoms): 317 s on 8 vCPUs (AMD EPYC).", "vdW-DF2 single point (81 atoms): 120 s on 8 vCPUs (AMD EPYC)."]}